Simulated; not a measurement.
{"material": "amorphous Ni₄₆Co₃₈B₁₆", "nominal_atomic_percent": {"B": 16.0, "Co": 38.0, "Ni": 46.0}, "how_its_cells_were_made": "The learned potential PET-OMat-S 1.0 cooled 4 melts of about 100 atoms (starting temperature 2700 to 2800 K) at 73 to 78 K/ps, with its pressure corrected to DFT's, to 45% of their starting temperature, and then to 300 K in a few ps. VASP, in r²SCAN at one k-point, with collinear spin from a ferromagnetic start, then relaxed each glass's atoms and volume at 0 K. So fast a quench leaves more disorder than a real glass has, and the composition may really crystallise or unmix.", "cell": "Number 3 of 4. One cell's values scatter about the glass's.", "atoms_in_the_cell": {"B": 16, "Co": 38, "Ni": 46}, "structure": {"method": "A learned potential's quench, relaxed in r²SCAN by VASP.", "cubic_cell_side_angstrom": 9.995, "positions_angstrom": {"B": [[8.81, 0.49, 5.39], [3.67, 1.3, 3.32], [6.22, 9.54, 3.67], [3.39, 9.88, 0.54], [7.96, 7.47, 2.29], [8.29, 4.13, 1.83], [9.86, 9.14, 4.6], [3.15, 5.86, 2.66], [9.49, 0.01, 1.6], [3.17, 4.83, 4.26], [2.02, 3.33, 1.47], [5.18, 0.02, 7.96], [8.5, 2.8, 7.91], [5.87, 2.9, 9.46], [5.71, 6.24, 5.52], [7.36, 6.77, 8.61]], "Co": [[3.85, 9.35, 6.48], [3.64, 3.84, 2.57], [2.66, 0.84, 5.1], [4.14, 6.35, 9.17], [0.13, 3.93, 1.13], [7.4, 6.42, 4.26], [4.8, 5.82, 1.46], [4.73, 1.68, 6.87], [0.48, 4.97, 9.11], [4.24, 4.8, 6.0], [8.79, 8.28, 0.54], [6.92, 0.07, 6.38], [6.94, 5.72, 2.14], [0.25, 3.62, 7.14], [6.48, 7.41, 0.38], [8.4, 2.06, 1.92], [1.86, 2.33, 3.32], [9.3, 4.8, 5.15], [1.86, 6.97, 9.22], [3.27, 1.75, 1.35], [7.39, 9.55, 1.95], [4.23, 3.74, 0.37], [6.77, 1.2, 8.46], [9.03, 0.87, 7.48], [5.66, 8.06, 7.89], [3.64, 7.86, 1.24], [6.21, 5.06, 9.63], [1.71, 7.88, 7.18], [6.25, 3.66, 1.54], [3.88, 7.03, 6.73], [6.04, 2.76, 5.34], [2.19, 3.25, 9.35], [8.43, 5.73, 0.32], [7.93, 3.27, 9.83], [7.09, 4.75, 5.77], [1.72, 8.68, 5.0], [9.45, 7.1, 8.63], [3.78, 8.85, 4.02]], "Ni": [[4.3, 3.78, 8.1], [5.45, 9.42, 9.93], [2.05, 0.84, 9.28], [0.26, 9.27, 8.79], [7.93, 8.75, 4.36], [4.2, 6.62, 4.16], [7.79, 8.88, 8.46], [6.59, 3.35, 7.62], [1.41, 8.95, 0.78], [2.38, 5.09, 7.57], [9.22, 5.69, 2.81], [1.94, 7.38, 2.97], [0.05, 2.34, 9.1], [9.85, 7.08, 4.74], [5.44, 4.67, 3.87], [9.82, 0.73, 3.46], [3.79, 2.84, 4.77], [8.3, 4.98, 7.91], [2.44, 5.29, 0.84], [3.38, 8.81, 8.8], [5.88, 5.75, 7.49], [0.78, 1.51, 1.25], [7.54, 3.69, 3.65], [1.54, 0.22, 7.08], [2.46, 2.47, 7.08], [1.44, 4.89, 3.07], [8.57, 0.67, 9.96], [2.06, 6.24, 5.26], [6.31, 1.45, 0.83], [7.44, 1.16, 4.04], [5.06, 0.64, 4.76], [4.78, 9.97, 2.18], [8.33, 2.58, 5.89], [5.87, 7.8, 2.76], [1.66, 3.86, 5.27], [5.45, 2.19, 3.01], [5.74, 8.21, 5.31], [9.75, 8.38, 2.71], [0.49, 6.67, 1.06], [9.49, 8.77, 6.5], [7.69, 7.15, 6.59], [4.37, 1.5, 9.21], [0.29, 6.0, 6.83], [0.53, 1.72, 5.56], [9.75, 3.16, 3.57], [2.16, 9.95, 2.76]]}}, "density": {"method": "The volume that VASP's r²SCAN gave after the learned potential's quench.", "known_error": "Against 31 measured amorphous metals it was 3% high on average, and its root-mean-square error in a change was 9%.", "g_per_cm3": 8.5}}